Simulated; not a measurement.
{"formula": "Sn4O(PO4)2", "space_group": "P2_1/c", "property": "vacancy", "of": {"defect": "Sn vacancy", "charge": 0}, "method": {"name": "r²SCAN supercell, relaxed in a fixed cell", "program": "dft", "known_error": "In 25 pure metals the vacancy's energy was 0.3 eV from the measured one on average and up to 1.1 eV off, and five vacancies other than O's in compounds with a gap were 0.2 to 1.1 eV too low; no alloy or metallic compound was checked, and of magnetic compounds only two oxides, whose O vacancies were 0.3 and 0.9 eV too high."}, "notes": ["Only the neutral defect was calculated, though in a crystal with a gap a charged one may cost less.", "An element's sites are numbered in the order in which the structure lists them.", "The values leave out spin–orbit coupling.", "The remaining notes are on the crystal's structure and ground state.", "The gap in r²SCAN is typically 20 to 30% too narrow, by our tests."], "values": {"formation_energy_with_its_atom_put_in_its_element_eV": null, "element_as": null, "change_of_net_moment_muB": null}, "structure": {"cell": {"a": 7.432, "b": 9.544, "c": 14.729, "beta": 110.93}, "sites": [["Sn", "4e", 0.1021, 0.178, 0.3992], ["Sn", "4e", 0.166, 0.1228, 0.6712], ["Sn", "4e", 0.3455, 0.0222, 0.1187], ["Sn", "4e", 0.3566, 0.6647, 0.9048], ["P", "4e", 0.0718, 0.5735, 0.3375], ["P", "4e", 0.4044, 0.6611, 0.146], ["O", "4e", 0.02, 0.188, 0.2429], ["O", "4e", 0.0832, 0.5159, 0.6447], ["O", "4e", 0.1151, 0.5402, 0.8846], ["O", "4e", 0.1876, 0.6578, 0.4289], ["O", "4e", 0.1934, 0.6101, 0.1239], ["O", "4e", 0.206, 0.0225, 0.8063], ["O", "4e", 0.4214, 0.6831, 0.6697], ["O", "4e", 0.4639, 0.0749, 0.269], ["O", "4e", 0.4638, 0.6265, 0.0582]], "relaxed_in": "r²SCAN", "starting_structure": "a calculated one from the Materials Project"}, "ground_state": {"method": "r²SCAN", "program": "dft", "energy_above_hull_meV_per_atom": 2, "magnetic_order": "none"}, "notes_on_the_results": {"notes": ["Its energy isn't settled. Of the 89 atoms over 5.1 Å away, it moves 4 by more than the 0.5 Å that is allowed. The largest such move is O's 2.25 Å, so the supercell may be too small for it, or the crystal unstable. In a supercell of 120 atoms that repeats every 12.1 Å, the calculation gave 2.39 eV for the vacancy on Sn2, against grey Sn (space group Fd-3m). A lone vacancy's energy in this crystal may be very different, so nothing here counts as a value. A learned potential (PET-OMat) gave DFT its first guess. Seven further starting structures for DFT, on two of the sites, had a new bond between two of the vacancy's anions. Those gave no clearly lower form."]}, "run_times": {"this_property": ["The learned potential PET-OMat, relaxations of a supercell with a vacancy (119 atoms, 4 defect positions): 6.1 min on 16 vCPUs (AMD EPYC).", "r²SCAN relaxation in a fixed cell, 20 runs (3 k-points): from 59 s (119 atoms, 8 steps) to 3.3 min (119 atoms, 20 steps) on 16 vCPUs (AMD EPYC), summing to 39 min.", "r²SCAN single point, 37 runs: from 18 s (60 atoms, 16 k-points) to 94 s (119 atoms, 3 k-points, spin-polarised) on 16 vCPUs (AMD EPYC), summing to 33 min.", "r²SCAN single point (60 atoms, 6 k-points): 26 s on 4 vCPUs (AMD EPYC).", "Together these used 21 vCPU-hours.", "Its runs, timed or not, include those on the perfect crystal, but not any shared ones behind its element's energy."]}}